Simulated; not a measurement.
{"formula": "CaZrSb2", "space_group": "R-3m", "property": "band gap", "method": {"name": "HSE06, without phonons or spin–orbit coupling, but for the values that name the coupling", "program": "dft", "known_error": "In our tests HSE06 closed several narrow gaps, of up to 0.3 eV, and an optical one of 0.75 eV. A zero can also be false where the real crystal has a lower symmetry."}, "structure": {"cell": {"a": 4.206, "c": 21.864}, "sites": [["Ca", "3a", 0, 0, 0], ["Zr", "3b", 0, 0, 0.5], ["Sb", "6c", 0, 0, 0.2427]], "relaxed_in": "r²SCAN+rVV10", "starting_structure": "a calculated one from the Alexandria database"}, "values": {"band_gap_eV": 0.0, "band_gap_with_spin_orbit_eV": 0.0}, "ground_state": {"method": "r²SCAN+rVV10", "program": "dft", "energy_above_hull_meV_per_atom": 0, "band_gap_eV": 0.0, "band_gap_with_spin_orbit_eV": 0.0, "magnetic_order": "none"}, "notes_on_the_results": {"notes": ["When HSE06 is made self-consistent with spin–orbit coupling, there is still no gap."]}, "run_times": {"this_property": ["HSE06 single point with band energies (4 atoms, 196 k-points, bands at 1 k-point): 14 s on 16 vCPUs (AMD EPYC).", "r²SCAN+SOC single point with band energies (4 atoms, 256 k-points, with a search for the band edges over many further k-points): 7 s on 16 vCPUs (AMD EPYC).", "HSE06+SOC single point with band energies (4 atoms, 196 k-points, bands at 2 k-points): 2.2 min on 16 vCPUs (AMD EPYC).", "r²SCAN single point, 2 runs (4 atoms): 5 s (108 k-points) and 14 s (2,048 k-points) on 4 vCPUs (AMD EPYC).", "r²SCAN single point with band energies (4 atoms, 500 k-points, bands at 213 k-points): 12 s on 4 vCPUs (AMD EPYC).", "Together these used 43 vCPU-minutes."]}}